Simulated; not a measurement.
{"formula": "CeCuIn", "space_group": "P-62m", "property": "a calculation that gave no result", "of": {"calculation": "harmonic phonons", "settings": {"functional": "r2SCAN", "listed": true, "wide": true}}, "method": {"name": "harmonic phonons, for the crystal as relaxed in r²SCAN", "program": "dft"}, "notes": ["The remaining notes are on the crystal's structure and ground state.", "r²SCAN leaves the 4f electron of trivalent Ce at the Fermi level, which can make an insulator a metal. A partly filled 4f shell has several states in r²SCAN, and a calculation can end in one that is up to 0.1 eV per atom above the lowest.", "r²SCAN can give a metal moments that are too large, or that the real one lacks, and can choose the wrong order."], "caution": "The crystal's structure or ground state is in some doubt; see the notes after the results.", "structure": {"cell": {"a": 7.394, "c": 4.305}, "sites": [["Ce", "3f", 0.418, 0, 0], ["Cu", "1a", 0, 0, 0], ["Cu", "2d", "1/3", "2/3", 0.5], ["In", "3g", 0.7561, 0, 0.5]], "relaxed_in": "r²SCAN", "starting_structure": "a calculated one from the Materials Project"}, "ground_state": {"method": "r²SCAN", "program": "dft", "energy_above_hull_meV_per_atom": 0, "magnetic_order": "antiferromagnetic"}, "notes_on_the_results": {"notes": ["It was stopped before it finished.", "The remaining notes are on the crystal's structure and ground state.", "Learned potentials relaxed some other structures of this formula and put them higher, and DFT didn't calculate them, so one may still be lower.", "In its magnetic order, a distortion shifts atoms by up to 0.03 Å, which is averaged out in the structure that is given."]}, "run_times": {"this_calculation": ["r²SCAN single point (18 atoms, 180 k-points, spin-polarised): 54 min on 16 vCPUs (Intel Xeon).", "r²SCAN single point, 7 runs (18 atoms, 180 k-points, spin-polarised): 20 min to 3.0 h each on 32 vCPUs (Intel Xeon), summing to 7.2 h.", "r²SCAN single point, with its SCF unconverged, 199 runs (spin-polarised): from 16 min (18 atoms, 180 k-points) to 3.3 h (36 atoms, 90 k-points) on 16 vCPUs, summing to 235 h.", "Together these used 4011 vCPU-hours."]}}